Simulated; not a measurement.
{"formula": "LaPt4Au", "space_group": "F-43m", "property": "orbital make-up of the electronic states", "method": {"name": "r²SCAN, with Löwdin's projections of the states", "program": "our DFT code", "known_error": "In our tests on 61 crystals, our DFT code and VASP agreed within 0.05 eV on a centre and 1 point on a share nine times in ten, but another choice of orbitals often changes a share by 10 to 60% of itself, and typically moves a centre by 0.1 eV, or by 0.3 for an early metal's d and 0.7 for a metal's p."}, "notes": ["Our DFT code projects the states on free atoms' orbitals, made orthogonal by Löwdin's method, and our own script averages over energy, so counts and shares are approximate.", "A shell's centre is the mean energy of the middle 80% of its filled states, over all its element's atoms, and its marks are the means around their 10% and 90% points. Its count includes its share of the bonds, so a formally empty shell has one too.", "Energies are from the Fermi level, and states are counted down to −12 eV, or −17 for La 5d. A shell may have gaps between its marks, so its centre is a mean and needn't be a level. Weight in a distant band can pull a mark far out, and the centre too.", "Densities of states are of both spins, and are converged to about 5%, except beside narrow peaks and in dips. Those at the Fermi level are averaged over about 0.1 eV, so beside a steep edge they take in its tail.", "The rest of the states lies in shells that aren't named, such as most elements' outer s, or in no orbital, as between the atoms. Most metals' empty p shells aren't projected on, so their neighbours' counts and shares take in part of that weight.", "The d shell of La is wide enough to take in part of the neighbours' states, so its weight in the filled states and at the Fermi level can be too high.", "The f shell of La is empty in the free atom, so its count is mixed in from other states, and its weight in the filled states and at the Fermi level depends much on the projection.", "These states are calculated without spin–orbit coupling, which would split Au 5d and Pt 5d."], "structure": {"cell": {"a": 7.634}, "sites": [["La", "4a", 0, 0, 0], ["Pt", "16e", 0.6243, 0.6243, 0.6243], ["Au", "4c", 0.25, 0.25, 0.25]], "relaxed_in": "r²SCAN", "starting_structure": "a calculated one from the Alexandria database"}, "values": {"filled_shells": {"La 5d": {"electrons_per_atom": 2.3, "centre_eV": -3.01, "lower_mark_eV": -5.7, "upper_mark_eV": -0.5}, "La 4f": {"electrons_per_atom": 0.2, "centre_eV": -2.23, "lower_mark_eV": -4.7, "upper_mark_eV": -0.4}, "Pt 5d": {"electrons_per_atom": 8.9, "centre_eV": -2.93, "lower_mark_eV": -5.3, "upper_mark_eV": -0.9}, "Au 5d": {"electrons_per_atom": 9.7, "centre_eV": -3.51, "lower_mark_eV": -4.8, "upper_mark_eV": -1.7}}, "states_at_the_fermi_level_per_eV_per_atom": 0.52, "mean_states_per_eV_per_atom_in_ranges_from_the_fermi_level": {"−1.5 to 0 eV": 1.28, "−0.3 to 0 eV": 0.76, "0 to 0.3 eV": 0.43, "0 to 1.5 eV": 0.29}, "shares_at_the_fermi_level_percent": {"Pt 5d": 65, "La 5d": 9, "La 4f": 2, "Au 5d": 2, "the rest": 23}, "states_at_the_fermi_level_per_eV_per_atom_of_its_element": {"La 5d": 0.28, "La 4f": 0.056, "Pt 5d": 0.5, "Au 5d": 0.049}}, "ground_state": {"method": "r²SCAN", "program": "our DFT code", "energy_above_hull_meV_per_atom": 7, "magnetic_order": "none"}, "notes_on_the_results": {"notes": ["Within 1.5 eV of the Fermi level the density of states, per eV and atom and averaged over about 0.1 eV, is highest (2.48) at −1.40 eV. It stays above half of that from −2.08 to −0.88 eV, which reaches beyond those 1.5 eV. Within 1.5 eV of the Fermi level it is lowest (0.14) at +1.15 eV."]}, "run_times": {"this_property": ["Our DFT code, r²SCAN single point with density of states (6 atoms, 8×8×8 k-mesh, 15×15×15 k-mesh for the density of states): 40 s on 4 vCPUs (AMD EPYC)."]}}